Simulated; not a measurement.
{"formula": "Y5Mg4Pd", "space_group": "P4/mmm", "property": "electric field gradients and quadrupole couplings", "method": {"name": "r²SCAN", "program": "our DFT code", "known_error": "In our tests on 74 crystals, none a known magnet or with a U, 83 quadrupole couplings lay typically 10% from the measured ones, but small ones can be far off, and in four salts with nearly degenerate d orbitals Fe's Mössbauer splittings were mostly 1.6 to 3 times too large."}, "notes": ["The gradients are for atoms at rest. Vzz is the tensor's principal value of largest size. A coupling is the size of eQVzz/h, for the isotope's tabulated quadrupole moment Q (Stone, IAEA, INDC(NDS)-0833, 2021). A site's number counts its element's sites in the structure's order.", "The gradient at Pd is what is left of large parts that cancel. In our repeats of gradients over 0.3 × 10²¹ V/m² that passed our other checks, our DFT code's and VASP's sizes differed by over a quarter at 3 of 36 sites of Pd and 12 of 55 of Pt.", "The gradients are those of the magnetic state, whose order, uneven filling of the orbitals or slight distortion can give a site a gradient or an asymmetry that the structure's symmetry forbids. Where it makes a site's atoms differ, the largest is given. An NQR line leaves out the hyperfine field of that order, which would split it."], "caution": "Some of these results are doubtful; see the notes after them.", "values": {"sites": {"Y1": {"Vzz_1e21_V_per_m2": -1.65, "asymmetry": 0.0}, "Y2": {"Vzz_1e21_V_per_m2": -0.21, "asymmetry": 0.0}, "Y3": {"Vzz_1e21_V_per_m2": 1.71, "asymmetry": 0.0}, "Mg1": {"Vzz_1e21_V_per_m2": -0.01}, "Mg2": {"Vzz_1e21_V_per_m2": 0.21, "asymmetry": 0.0, "Vzz_axis": "along c", "isotope": "25Mg", "quadrupole_coupling_size_MHz": 1.03, "highest_NQR_line_MHz": 0.31}, "Pd": {"Vzz_1e21_V_per_m2": -4.1, "asymmetry": 0.0, "isotope": "105Pd", "quadrupole_coupling_size_MHz": 65.4, "highest_NQR_line_MHz": 19.6}}}, "structure": {"cell": {"a": 3.684, "c": 19.345}, "sites": [["Y", "1a", 0, 0, 0], ["Y", "2g", 0, 0, 0.2075], ["Y", "2g", 0, 0, 0.4153], ["Mg", "2h", 0.5, 0.5, 0.1041], ["Mg", "2h", 0.5, 0.5, 0.3092], ["Pd", "1d", 0.5, 0.5, 0.5]], "relaxed_in": "r²SCAN", "starting_structure": "a calculated one from the Alexandria database"}, "ground_state": {"method": "r²SCAN", "program": "our DFT code", "energy_above_hull_meV_per_atom": 23, "magnetic_order": "ferromagnetic", "kind_of_order_is_decided_in_this_method": false}, "notes_on_the_results": {"notes": ["At Y1, Y2, Y3 and Pd, a coarser mesh of k-points may change the gradient by up to a quarter, or by 0.04 × 10²¹ V/m² where it is small.", "At Mg1 the asymmetry comes out as 0.00, with Vzz along c, and 25Mg's coupling and highest NQR line as 0.056 and 0.017 MHz. Only Vzz is given as a value, and it shows only that the gradient is near zero, since in a metal so small a one may be mostly the k-mesh's noise.", "The remaining notes are on the crystal's structure and ground state.", "The magnetic order is undecided, since the lowest states are too close to rank with confidence. DFT often gives a metal weak moments that the real one lacks, so this one's may not be real."]}, "run_times": {"this_property": ["Our DFT code, r²SCAN single point with electric field gradients, 2 runs (10 atoms, spin-polarised): 40 s (864 k-points) and 49 s (1,452 k-points) on 16 vCPUs (AMD EPYC)."]}}